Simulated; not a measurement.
{"formula": "ScPO4", "space_group": "I4_1/amd", "property": "point defect", "of": {"defect": "Hf on Sc's site"}, "method": {"name": "HSE06 supercell at one k-point, with the atoms held where r²SCAN left them after a search in PBEsol, and corrected for its size", "program": "VASP 6.6.1, with our DFT code for the band gap and the permittivities, and pydefect 0.10.1 for the correction"}, "notes": ["Charges from +1 to −1 were calculated, in a supercell of 96 atoms whose images lie 11.0 Å apart. There, at one mean-value k-point, away from Γ, VASP relaxed ten defect structures with PBEsol, and then, with r²SCAN, the best at each charge that the defect held. A relaxation stops, often at its first step in the second functional, once it is predicted to gain under 4 meV more in the first or 8 meV in the second, and that gain is counted. One that runs out of steps may have up to 50 meV left. The size correction (after Kumagai and Oba) uses a static permittivity of 10.2 to 12.7 by axis.", "Spin–orbit coupling is left out, though it is strong in the 5d shell of Hf, so any level or spin that involves that shell is less sure.", "The remaining notes are on the crystal's structure and ground state.", "The gap in r²SCAN is typically 20 to 30% too narrow, by our tests."], "caution": "Some of these results are doubtful; see the notes after them.", "structure": {"origin_choice": 2, "cell": {"a": 6.591, "c": 5.793}, "sites": [["Sc", "4a", 0, 0.75, 0.125], ["P", "4b", 0, 0.25, 0.375], ["O", "16h", 0, 0.0698, 0.2065]], "relaxed_in": "r²SCAN", "starting_structure": "a measured one from the Crystallography Open Database"}, "values": {"stable_charges": null, "transition_levels": null}, "ground_state": {"method": "r²SCAN", "program": "our DFT code", "energy_above_hull_meV_per_atom": 0, "magnetic_order": "none"}, "notes_on_the_results": {"notes": ["VASP then ran HSE06 on two of the defect's structures and on the perfect cell, with the atoms held. Those are the states that were stable in r²SCAN or might become so, with any other spin that lay lowest in PBEsol but that neither of the two could hold, and the hybrid hasn't tested any other charge. The valence-band top is the perfect cell's highest level, moved by r²SCAN's step from its k-point to the true top, and the gap of 6.7 eV is HSE06's by our DFT code.", "Its levels in HSE06 aren't settled, since not every run finished soundly.", "Counting from the valence-band top, the study from r²SCAN's energies, in the same gap, has (+1/0) at 5.68 eV. That study's energy at a charge of 0 isn't plain r²SCAN's, whose self-interaction tends to spread a carrier. The trapped electron's energy is taken from its orbital, as calculated in the same structure without that carrier.", "These further numbers aren't settled. HSE06 has only a state at a charge of +1, and so no level."], "on_the_method": {"known_error": "Twenty donors' levels were 0.13 eV from measured ones on average, but the eight deeper than 0.1 eV were 0.3 off and the worst 1.2."}}, "run_times": {"this_property": ["Our DFT code, r²SCAN single point (12 atoms, 72 k-points): 6 s on 4 vCPUs (Intel Xeon Platinum 8375C).", "Our DFT code, HSE06 single point with band energies (12 atoms, 45 k-points, bands at 3 k-points): 20 s on 16 vCPUs (AMD EPYC).", "Our DFT code, r²SCAN single point with band energies (12 atoms, 192 k-points, bands at 4 k-points): 6 s on 4 vCPUs (AMD EPYC).", "Our DFT code, r²SCAN DFPT Γ-point phonons, permittivity and Born charges with their ground state (12 atoms, 72 k-points, further k-points of its own for the field's response): 12 s on 16 vCPUs (Intel Xeon).", "pydefect, finite-size charge corrections, 14 runs: 2 to 5 s each on 4 vCPUs (AMD EPYC), summing to 44 s.", "Its runs, timed or not, include those on the perfect crystal, and the semilocal search for the defect's structures."]}}